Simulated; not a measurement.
{"formula": "K2Sn(OH)6", "space_group": "R-3", "property": "orbital make-up of the electronic states", "method": {"name": "r²SCAN, with Löwdin's projections of the states", "program": "our DFT code", "known_error": "In our tests on 61 crystals, our DFT code and VASP agreed within 0.05 eV on a centre and 1 point on a share nine times in ten, but another choice of orbitals often changes a share by 10 to 60% of itself, and typically moves a centre by 0.1 eV, or by 0.3 for an early metal's d and 0.7 for a metal's p."}, "notes": ["Our DFT code projects the states on free atoms' orbitals, made orthogonal by Löwdin's method, and our own script averages over energy, so counts and shares are approximate.", "A shell's centre is the mean energy of the middle 80% of its filled states, over all its element's atoms, and its marks are the means around their 10% and 90% points. Its count includes its share of the bonds, so a formally empty shell has one too.", "What a shell has below the lowest energy that is counted, as in the 2s bands of N, O and F, is left out, so its count can be short.", "Energies are from the valence-band top, and states are counted down to −12 eV, or −17 for K 3p and Sn 5s. A shell may have gaps between its marks, so its centre is a mean and needn't be a level. Weight in a distant band can pull a mark far out, and the centre too.", "The shares of the highest filled and the lowest empty state are means over any states that are degenerate with them. Those within 0.3 eV can differ, since a flatter band nearby can outweigh that state.", "These states are calculated without spin–orbit coupling, which would split Sn 5p.", "The remaining notes are on the crystal's structure and ground state.", "The gap in r²SCAN is typically 20 to 30% too narrow, by our tests."], "caution": "Some of these results are doubtful; see the notes after them.", "structure": {"cell": {"a": 6.553, "c": 12.604}, "sites": [["K", "6c", 0, 0, 0.2884], ["Sn", "3a", 0, 0, 0], ["O", "18f", 0.04, 0.4611, 0.7598], ["H", "18f", 0.0043, 0.562, 0.8038]], "relaxed_in": "r²SCAN", "starting_structure": "a measured one from the Crystallography Open Database"}, "values": {"filled_shells": {"K 3p": {"electrons_per_atom": 6.0, "centre_eV": -10.87, "lower_mark_eV": -11.0, "upper_mark_eV": -10.8}, "Sn 5s": {"electrons_per_atom": 0.7, "centre_eV": -6.19, "lower_mark_eV": -6.8, "upper_mark_eV": -2.9}, "Sn 5p": {"electrons_per_atom": 1.0, "centre_eV": -3.61, "lower_mark_eV": -5.3, "upper_mark_eV": -1.6}, "O 2p": {"electrons_per_atom": 5.1, "centre_eV": -1.84, "lower_mark_eV": -5.2, "upper_mark_eV": -0.2}, "H 1s": {"electrons_per_atom": 0.3, "centre_eV": -4.73, "lower_mark_eV": -5.9, "upper_mark_eV": -3.3}}, "shares_within_0.3_eV_of_the_valence_band_top_percent": {"O 2p": 98, "the rest": 2}, "shares_within_0.3_eV_of_the_conduction_band_bottom_percent": {"Sn 5s": 18, "O 2p": 13, "H 1s": 9, "the rest": 59}, "shares_of_the_highest_filled_state_percent": {"O 2p": 98, "the rest": 2}, "shares_of_the_lowest_empty_state_percent": {"Sn 5s": 18, "O 2p": 10, "H 1s": 9, "the rest": 63}}, "ground_state": {"method": "r²SCAN", "program": "our DFT code", "energy_above_hull_meV_per_atom": 0, "magnetic_order": "none"}, "notes_on_the_results": {"notes": ["The highest energy at which K 3p holds most of the states is −10.77 eV, and the next band begins 3.70 eV above that.", "The rest of the states lies in shells that aren't named, such as most elements' outer s, or in no orbital, as between the atoms. At the conduction-band bottom it is so large that the named shells are a poor description. Most metals' empty p shells aren't projected on, so their neighbours' counts and shares take in part of that weight."]}, "run_times": {"this_property": ["Our DFT code, r²SCAN single point with density of states (15 atoms, 5×5×5 k-mesh, 11×11×11 k-mesh for the density of states): 11 s on 16 vCPUs (AMD EPYC)."]}}